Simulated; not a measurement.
{"formula": "KPb2OsO6", "space_group": "P2_1/c", "property": "Bader charges", "method": {"name": "r²SCAN, with Bader's analysis of the density", "program": "our DFT code", "known_error": "In our tests on over 100 crystals, our DFT code's and VASP's mean charges of an element differed by 0.01 e in the median, and by about 0.3 e at most, in perchlorates, where our DFT code's match a calculation with all the electrons."}, "notes": ["Sites are numbered by element in the order of the structure's list, and are given only where an element's atoms differ by 0.05 e or more.", "A Bader charge is not an oxidation state: in a salt it's usually smaller, and in an alloy it also counts how the atoms share the space.", "Our own script averages the atoms' charges, and gives any maximum of the density on a bond between two like atoms of a non-metal or metalloid to those atoms.", "Electrons between the atoms, as in an electride, count as an atom's unless the density has a maximum there.", "The values leave out spin–orbit coupling.", "The remaining notes are on the crystal's structure and ground state.", "Without a U, r²SCAN can turn an insulating oxide or halide with moments into a metal.", "The magnetic orders were compared without spin–orbit coupling, which is strong on Os, and can change which is lowest.", "r²SCAN can give a metal moments that are too large, or that the real one lacks, and can choose the wrong order."], "caution": "The crystal's structure or ground state is in some doubt; see the notes after the results.", "values": {"mean_charges_e": {"K": 0.85, "Pb": 1.48, "Os": 2.67, "O": -1.08}, "charges_of_unlike_sites_e": {"O1": -1.12, "O2": -1.04, "O3": -1.08}, "mean_basin_volumes_Å3": {"K": 18.5, "Pb": 21.8, "Os": 9.6, "O": 13.9}}, "structure": {"cell": {"a": 5.657, "b": 6.564, "c": 9.994, "beta": 123.26}, "sites": [["K", "2a", 0, 0, 0], ["Pb", "4e", 0.2177, 0.0393, 0.7216], ["Os", "2d", 0.5, 0, 0.5], ["O", "4e", 0.1876, 0.1458, 0.4845], ["O", "4e", 0.2485, 0.7123, 0.8908], ["O", "4e", 0.418, 0.1095, 0.3032]], "relaxed_in": "r²SCAN", "starting_structure": "a calculated one from the Alexandria database"}, "ground_state": {"method": "r²SCAN", "program": "our DFT code", "energy_above_hull_meV_per_atom": 16, "magnetic_order": "ferromagnetic", "kind_of_order_is_decided_in_this_method": false}, "notes_on_the_results": {"notes": ["The remaining notes are on the crystal's structure and ground state.", "The magnetic order is undecided, since the lowest states are too close to rank with confidence."]}, "run_times": {"this_property": ["Our DFT code, r²SCAN single point with Bader charges (20 atoms, 288 k-points, spin-polarised): 1.7 min on 16 vCPUs (Intel Xeon)."]}}